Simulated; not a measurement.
{"formula": "BaIrSn", "space_group": "P2_1/c", "property": "Mössbauer parameters", "of": {"nucleus": "193Ir"}, "method": {"name": "r²SCAN", "program": "dft", "known_error": "These runs use's own PAW data, which differ from the ground state's."}, "notes": ["Spin–orbit coupling is left out, which can move the gradients at and beside Ir and Sn. In our tests it moved some heavy elements' by next to nothing, and Bi's in Bi₂Se₃ by over half.", "The line was fitted to shifts from −2.26 to +0.26 mm/s, so one outside that range may be further off."], "structure": {"cell": {"a": 6.845, "b": 7.192, "c": 8.659, "beta": 123.36}, "sites": [["Ba", "4e", 0.2018, 0.1355, 0.415], ["Ir", "4e", 0.379, 0.6096, 0.3307], ["Sn", "4e", 0.3016, 0.6396, 0.5932]], "relaxed_in": "r²SCAN", "starting_structure": "a calculated one from the Alexandria database"}, "values": {"sites": {"Ir": {"isomer_shift_mm_per_s": 0.3, "quadrupole_splitting_mm_per_s": 4.8, "Vzz_1e21_V_per_m2": 30.0, "asymmetry": 0.47, "Vzz_axis": "at 80° to its shortest bond (to Sn)"}}}, "ground_state": {"method": "r²SCAN", "program": "dft", "energy_above_hull_meV_per_atom": 30, "magnetic_order": "none"}, "notes_on_the_results": {"notes": ["The parameters are for atoms at rest. Velocities are for the γ ray of 73 keV. The splitting has the sign of eQVzz, for the ground level's tabulated quadrupole moment Q of +751 mb (Stone, IAEA, INDC(NDS)-0833, 2021).", "By Löwdin's projections in the DFT code, Ir's d orbitals hold 8.26 electrons, and dxy + dx²−y² − (dxz + dyz)/2 − dz² is −0.23, with z along the axis of Vzz. These counts move charge from anions to cations, so they compare only between sites with like neighbours, and to about 0.03 electron. A positive imbalance makes Vzz more positive, but uneven p orbitals, which aren't counted, often outweigh it.", "The isomer shift is against Ir metal, from the density at the nucleus by a straight line that is fitted to the measured shifts of 7 sites. So few sites make the known error itself unsure, and five of them are complex ions, which we calculated in salts of our own choice.", "The remaining notes are on the crystal's structure and ground state.", "Another structure of this formula, one from Alexandria in space group C2/m, lies 8 meV per atom below the crystal."]}, "run_times": {"this_property": ["r²SCAN single point with electric field gradients (12 atoms, 540 k-points): 33 s on 16 vCPUs (Intel Xeon).", "r²SCAN single point with electric field gradients on a coarser k-mesh as a check (12 atoms, 280 k-points): 81 s on 4 vCPUs (Intel Xeon).", "r²SCAN single point (12 atoms, 280 k-points): 29 s on 16 vCPUs (Intel Xeon).", "Together these used 22 vCPU-minutes."]}}